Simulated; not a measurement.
{"material": "amorphous SiO₂/largely crystalline HfO₂ with an oxide layer of 75% Ti and 25% Sr", "family": "dipole layers between amorphous silica and largely crystalline hafnia", "design": {"dopant": "Ti", "codopant": "Sr", "share": 25}, "added_cations_1e14_per_cm2": {"Sr": 1.81, "Ti": 5.44}, "method": "Learned potentials made this structure. NEP89 quenched the two films, and PET-MAD relaxed them, and then, with every mass set to 25 u, melted the middle of the stack at 5000 K, held it at 3200 K for 4.5 ps, cooled it to 1400 K in 9 ps and then to 100 K, and relaxed it. r²SCAN at 500 eV (PAW, Γ point, dipole correction) then relaxed it for up to 12 steps, towards 0.12 eV/Å. Atoms tagged 0 stayed where the potentials put them, and those tagged 2 moved as one body. The undoped stacks' and crystalline oxides' values were calculated beforehand in the DFT code, with the same PAW files. A threshold shift is the vacuum step of a blank, which is the same stack with a layer of HfO₂, less this stack's.", "check_against_measurements": "This method missed its check: for six elements, differences between mean shifts were 0.32 V off, where 0.25 was allowed and predicting no change gives 0.44. That supports a large change's direction, and not its size. The other quantities are unchecked. Measured with Sr alone, in other stacks: the most negative of five caps of unknown dose (Kirsch et al., Applied Physics Letters, 2008), whose shifts were 0.25 to 0.6 V in size (Sivasubramani et al., VLSI Symposium 2007). Measured with Ti alone, in other stacks: about +0.25 V for 1 nm of its oxide (Maeng et al., Applied Physics Letters 96, 082905, 2010).", "limits": "There is no silicon channel, gate metal or fixed charge, and the layer was put at the interface by hand. The potentials have no explicit long-range electrostatics. PET-MAD's energies favour large dipoles more than r²SCAN's do, so it probably exaggerates differences between layers. The slab's free faces can set its gap. The melt's height is fixed by an assumed volume for each oxide, which the added thickness mostly repeats.", "note": "This is one small glass. Its step scatters from glass to glass by 0.6 to 1.2 V, depending on the layer, so only the mean of many is a prediction. A state's shares are as the DFT code divides it among the atoms, and another division would give other shares.", "zero_of_the_shifts": "The blank only adds HfO₂ to HfO₂, which should shift nothing, yet its vacuum step lies 0.26 ± 0.05 V from that of the stack with no layer, for an unknown cause. So the zero of these shifts is unsure by about that much, and those from the blank were mostly more negative than the measured ones.", "threshold_shift_of_all_cells_V": {"mean": -0.443, "standard_error": 0.079, "cells": 128, "mean_from_the_stack_with_no_layer": -0.178}, "r2SCAN": {"vacuum_step_hafnia_less_silica_eV": -1.481, "slab_gap_eV": 3.105, "highest_filled_state_shares": {"O": 0.94, "Si": 0.04, "Hf": 0.0, "Ti": 0.0, "Sr": 0.01}, "lowest_empty_state_shares": {"O": 0.2, "Si": 0.01, "Hf": 0.0, "Ti": 0.79, "Sr": 0.0}, "threshold_shift_V": 0.379, "largest_force_left_eV_per_angstrom": 0.52, "dopants": {"Sr": {"effective_coordination_number": 3.74, "oxygen_bond_angstrom": 2.499, "share_of_its_oxygens_on_Si": 0.38, "share_of_its_oxygens_on_Hf": 0.5}, "Ti": {"effective_coordination_number": 4.07, "oxygen_bond_angstrom": 1.843, "share_of_its_oxygens_on_Si": 0.59, "share_of_its_oxygens_on_Hf": 0.27}}, "Si_O_Si_bridges": 40, "oxygens_on_one_Si": 16, "O_O_bonds": 0}, "structure_from_the_learned_potentials": {"cell_angstrom": [10.5, 10.5, 29.0], "elements": "O Si O Si O O Si Si O Si O Si O O O O Si O O O O Si Si O O O Si O O O O O Si O O O O Si O O O O Si O O Si Si Si O O O Si O O Si O O O O O O Si Si O O O O O Si Si Si Si O O O O O Hf O Hf O Hf O O O O Hf O O O Hf O O O Hf Hf O O O O O Hf O O O Hf O O O O O Hf Hf Hf Hf Hf Hf O O Hf O O O O Hf Hf O Hf O O Hf O Hf O O O O Hf Hf Hf O O O O O O O O Ti Ti O O O O O Sr Ti O Ti Ti O Sr O O O Ti", "tags": "1100011110000011101010000110011010101000100101000000110010011111111111001212111211112212122112111112212212221221121221222122121222221111221212111111111111111111111111", "positions_angstrom": [[2.572, 8.198, 15.247], [4.71, 8.001, 11.946], [5.775, 4.204, 5.549], [0.482, 7.724, 6.192], [7.397, 4.171, 7.558], [3.012, 3.695, 9.913], [5.699, 0.882, 9.96], [2.202, 7.856, 13.679], [6.568, 2.232, 9.546], [7.151, 4.893, 6.112], [1.87, 5.605, 8.427], [2.647, 4.184, 8.438], [4.549, 8.046, 6.45], [10.038, 4.964, 7.423], [4.287, 0.423, 9.211], [9.303, 5.176, 12.351], [6.352, 6.533, 9.851], [0.224, 9.252, 5.647], [7.536, 7.675, 9.748], [6.677, 8.81, 7.563], [3.477, 7.349, 12.836], [1.114, 0.074, 6.1], [10.056, 5.0, 5.792], [2.691, 8.866, 8.353], [0.391, 0.531, 7.468], [1.15, 2.46, 11.128], [2.22, 3.644, 11.305], [0.072, 7.45, 7.767], [1.223, 1.496, 5.319], [10.216, 5.951, 9.939], [0.41, 8.129, 11.291], [8.544, 4.627, 5.288], [3.238, 9.723, 9.65], [0.797, 4.043, 5.312], [1.788, 9.371, 13.119], [3.434, 2.932, 5.603], [6.784, 10.183, 9.812], [5.918, 7.465, 7.081], [4.088, 4.281, 7.702], [10.306, 6.548, 5.31], [7.073, 5.183, 10.449], [8.363, 1.619, 7.653], [0.286, 5.98, 8.448], [9.262, 2.587, 11.969], [2.669, 10.062, 6.153], [7.707, 3.335, 15.461], [9.507, 0.617, 8.276], [7.537, 9.067, 8.908], [5.611, 6.534, 8.373], [2.092, 7.518, 6.14], [8.942, 9.605, 8.38], [4.738, 3.371, 6.506], [10.415, 0.234, 12.018], [9.769, 1.274, 9.717], [7.131, 2.637, 8.043], [1.788, 3.089, 7.565], [8.838, 3.269, 16.573], [5.706, 2.26, 7.276], [6.842, 6.506, 6.144], [6.723, 4.641, 15.708], [5.228, 1.09, 11.504], [10.294, 1.619, 11.17], [6.62, 6.131, 15.035], [5.29, 6.768, 11.039], [1.594, 5.101, 11.599], [0.953, 6.825, 13.559], [4.013, 8.872, 10.755], [1.892, 10.207, 10.458], [1.013, 9.569, 11.678], [9.656, 3.724, 13.065], [1.808, 2.898, 5.928], [3.081, 8.616, 6.788], [0.116, 0.05, 17.863], [2.114, 8.994, 23.708], [4.594, 3.307, 16.758], [5.614, 8.991, 23.704], [5.615, 0.444, 19.928], [0.359, 6.674, 19.536], [9.037, 5.403, 20.074], [3.865, 2.594, 23.27], [1.442, 3.299, 16.452], [5.052, 1.473, 16.079], [7.81, 7.178, 15.391], [3.93, 5.776, 17.979], [3.867, 4.064, 21.88], [7.366, 4.062, 21.889], [5.574, 4.402, 18.168], [2.123, 6.55, 23.653], [3.991, 8.263, 17.708], [0.364, 4.066, 21.892], [7.364, 2.589, 23.275], [1.934, 7.86, 19.494], [4.202, 1.402, 14.318], [9.114, 6.55, 23.66], [3.738, 7.036, 19.613], [0.437, 1.154, 19.502], [4.14, 0.68, 17.802], [7.512, 0.219, 18.063], [10.105, 7.638, 17.517], [2.118, 3.742, 23.7], [7.368, 1.337, 21.689], [5.648, 9.539, 18.15], [3.873, 6.592, 21.694], [0.357, 1.34, 21.694], [0.38, 5.019, 18.252], [5.617, 5.181, 22.177], [0.362, 9.312, 21.895], [7.367, 6.59, 21.698], [6.693, 5.992, 13.41], [3.863, 9.312, 21.888], [9.112, 3.741, 23.708], [8.981, 4.196, 18.362], [2.357, 4.246, 18.097], [3.866, 7.843, 23.281], [3.679, 1.498, 19.565], [0.364, 7.845, 23.288], [9.114, 5.182, 22.184], [2.154, 0.208, 20.096], [5.616, 1.298, 23.64], [7.365, 7.842, 23.284], [3.863, 1.337, 21.689], [9.138, 0.066, 20.066], [7.367, 9.309, 21.89], [5.616, 6.548, 23.654], [9.05, 9.28, 18.366], [0.363, 2.594, 23.278], [4.116, 3.405, 19.23], [5.615, 10.426, 22.171], [0.366, 6.592, 21.703], [9.112, 8.993, 23.712], [2.113, 10.429, 22.177], [5.612, 3.74, 23.701], [7.271, 6.879, 19.595], [5.509, 8.1, 19.768], [5.643, 5.507, 20.014], [7.396, 5.532, 18.07], [2.113, 1.302, 23.645], [9.113, 10.429, 22.178], [7.542, 1.43, 19.604], [2.118, 5.182, 22.178], [2.4, 5.656, 16.098], [9.111, 1.299, 23.651], [1.836, 2.473, 18.965], [2.185, 5.373, 19.984], [5.209, 6.737, 15.536], [5.763, 8.758, 12.832], [3.265, 3.227, 12.445], [7.297, 8.257, 18.011], [4.719, 2.244, 12.78], [1.09, 4.602, 15.307], [9.154, 7.928, 19.843], [6.96, 3.06, 18.691], [0.572, 3.59, 13.765], [6.064, 3.468, 12.614], [6.862, 1.973, 15.344], [7.226, 9.509, 14.425], [7.21, 4.768, 12.219], [9.798, 9.023, 15.173], [0.256, 6.3, 11.667], [9.642, 7.346, 15.767], [8.331, 3.672, 13.993], [1.234, 10.392, 15.675], [5.714, 10.023, 16.182], [10.099, 5.553, 15.58], [9.374, 2.536, 19.423], [3.644, 7.078, 16.368]]}, "structure_after_r2SCAN": {"cell_angstrom": [10.5, 10.5, 29.0], "elements": "O Si O Si O O Si Si O Si O Si O O O O Si O O O O Si Si O O O Si O O O O O Si O O O O Si O O O O Si O O Si Si Si O O O Si O O Si O O O O O O Si Si O O O O O Si Si Si Si O O O O O Hf O Hf O Hf O O O O Hf O O O Hf O O O Hf Hf O O O O O Hf O O O Hf O O O O O Hf Hf Hf Hf Hf Hf O O Hf O O O O Hf Hf O Hf O O Hf O Hf O O O O Hf Hf Hf O O O O O O O O Ti Ti O O O O O Sr Ti O Ti Ti O Sr O O O Ti", "tags": "1100011110000011101010000110011010101000100101000000110010011111111111001212111211112212122112111112212212221221121221222122121222221111221212111111111111111111111111", "positions_angstrom": [[2.762, 8.024, 15.202], [4.866, 7.905, 11.92], [5.775, 4.204, 5.549], [0.482, 7.724, 6.192], [7.397, 4.171, 7.558], [3.009, 3.628, 9.89], [5.744, 0.862, 10.004], [2.337, 7.66, 13.66], [6.572, 2.21, 9.535], [7.151, 4.893, 6.112], [1.87, 5.605, 8.427], [2.647, 4.184, 8.438], [4.549, 8.046, 6.45], [10.038, 4.964, 7.423], [4.323, 0.34, 9.325], [9.097, 5.047, 12.433], [6.488, 6.461, 9.749], [0.224, 9.252, 5.647], [7.592, 7.66, 9.705], [6.677, 8.81, 7.563], [3.622, 7.246, 12.75], [1.114, 0.074, 6.1], [10.056, 5.0, 5.792], [2.691, 8.866, 8.353], [0.391, 0.531, 7.468], [1.343, 2.157, 11.212], [2.257, 3.474, 11.3], [0.072, 7.45, 7.767], [1.223, 1.496, 5.319], [10.198, 5.901, 9.94], [0.359, 7.927, 11.419], [8.544, 4.627, 5.288], [3.349, 9.555, 9.686], [0.797, 4.043, 5.312], [1.801, 9.135, 13.168], [3.434, 2.932, 5.603], [6.824, 10.161, 9.855], [5.918, 7.465, 7.081], [4.088, 4.281, 7.702], [10.306, 6.548, 5.31], [7.222, 5.104, 10.215], [8.363, 1.619, 7.653], [0.286, 5.98, 8.448], [9.418, 2.467, 12.014], [2.669, 10.062, 6.153], [7.817, 3.231, 15.711], [9.507, 0.617, 8.276], [7.537, 9.067, 8.908], [5.611, 6.534, 8.373], [2.092, 7.518, 6.14], [8.942, 9.605, 8.38], [4.738, 3.371, 6.506], [10.437, 0.03, 11.942], [9.831, 1.258, 9.717], [7.131, 2.637, 8.043], [1.788, 3.089, 7.565], [8.842, 3.32, 16.917], [5.706, 2.26, 7.276], [6.842, 6.506, 6.144], [6.859, 4.551, 15.73], [5.339, 1.124, 11.555], [10.387, 1.473, 11.196], [6.503, 6.017, 15.159], [5.658, 6.585, 11.188], [1.441, 4.838, 11.522], [1.217, 6.483, 13.577], [4.277, 8.539, 10.529], [2.06, 9.895, 10.609], [1.04, 9.354, 11.749], [9.566, 3.598, 13.156], [1.808, 2.898, 5.928], [3.081, 8.616, 6.788], [-0.135, 0.082, 18.22], [1.87, 9.104, 23.972], [4.623, 3.336, 16.915], [5.37, 9.102, 23.968], [5.354, 0.522, 20.198], [0.123, 6.777, 19.798], [8.774, 5.51, 20.34], [3.621, 2.705, 23.534], [1.292, 3.575, 16.513], [5.06, 1.517, 16.239], [7.437, 7.235, 15.686], [3.729, 5.788, 18.239], [3.623, 4.174, 22.143], [7.122, 4.173, 22.152], [5.334, 4.424, 18.428], [1.879, 6.662, 23.916], [3.74, 8.304, 17.819], [0.12, 4.177, 22.155], [7.12, 2.7, 23.538], [1.724, 7.951, 19.685], [4.568, 1.562, 14.334], [8.87, 6.66, 23.923], [3.497, 7.072, 19.852], [0.195, 1.282, 19.775], [4.0, 0.739, 17.987], [7.242, 0.266, 18.36], [9.983, 7.766, 17.885], [1.874, 3.853, 23.964], [7.124, 1.448, 21.952], [5.421, 9.578, 18.326], [3.628, 6.703, 21.958], [0.112, 1.451, 21.957], [0.093, 5.106, 18.536], [5.373, 5.292, 22.44], [0.118, 9.423, 22.158], [7.123, 6.701, 21.961], [6.655, 6.073, 13.559], [3.619, 9.423, 22.151], [8.868, 3.852, 23.972], [8.701, 4.242, 18.69], [2.016, 4.37, 18.282], [3.622, 7.954, 23.544], [3.459, 1.542, 19.764], [0.12, 7.956, 23.551], [8.87, 5.293, 22.448], [1.914, 0.325, 20.35], [5.371, 1.409, 23.904], [7.12, 7.953, 23.548], [3.619, 1.448, 21.952], [8.878, 0.164, 20.356], [7.122, 9.42, 22.154], [5.372, 6.659, 23.917], [8.795, 9.369, 18.726], [0.119, 2.705, 23.542], [3.851, 3.438, 19.421], [5.371, 10.536, 22.435], [0.122, 6.704, 21.966], [8.868, 9.104, 23.976], [1.869, 10.54, 22.441], [5.368, 3.851, 23.964], [7.025, 6.927, 19.845], [5.251, 8.159, 19.933], [5.403, 5.575, 20.289], [7.144, 5.589, 18.292], [1.868, 1.413, 23.908], [8.868, 10.54, 22.442], [7.278, 1.493, 19.89], [1.873, 5.293, 22.442], [2.067, 5.891, 16.493], [8.866, 1.41, 23.915], [1.574, 2.532, 19.066], [1.936, 5.48, 20.238], [5.006, 6.321, 15.695], [5.816, 8.801, 12.773], [3.379, 3.264, 12.433], [7.114, 8.286, 18.247], [4.894, 2.366, 12.768], [0.941, 4.841, 15.317], [8.892, 8.011, 20.17], [6.762, 3.145, 19.001], [0.511, 3.759, 13.824], [6.269, 3.596, 12.541], [6.948, 1.878, 15.819], [7.112, 9.516, 14.551], [7.046, 5.099, 12.073], [9.655, 8.819, 15.452], [0.193, 6.101, 11.713], [9.22, 7.316, 16.225], [8.498, 3.18, 14.265], [1.299, 9.536, 16.616], [5.554, 10.0, 16.351], [9.89, 5.722, 15.662], [9.119, 2.613, 19.778], [3.565, 6.971, 16.556]]}, "run_times": ["melt and quench of 2 cells with the learned potential PET-MAD, 64 runs (166 atoms): 2,059 to 6,243 s each on 4 vCPUs (AMD EPYC, Intel Xeon).", "r²SCAN relaxation, 128 runs (166 atoms): 95 to 902 s each on 16 vCPUs (AMD EPYC, Intel Xeon).", "HSE06 single point, 4 runs (166 atoms): 474 to 616 s each on 16 vCPUs (AMD EPYC)."]}